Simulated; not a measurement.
{"material": "amorphous Si₆₅Al₃₅ oxide", "family": "silicate glasses and oxynitrides", "design": {"base": "Si", "second": "Al", "second_percent": 35, "third": null, "third_percent": 0, "fourth": null, "fourth_percent": 0, "nitrogen": 0}, "nominal_atomic_percent": {"Al": 12.39, "O": 64.6, "Si": 23.01}, "method": "One cell of this glass, which learned potentials quenched from the melt and DFT then relaxed. One cell's values scatter about the glass's. Springs kept the hot anions from pairing. So fast a quench leaves more disorder than a real glass has, and the composition may really crystallise or unmix. VASP then calculated the cells in r²SCAN+rVV10 at one k-point, without spin. A cell counts as relaxed if no force is over 0.15 eV/Å. A learned potential proposes how the ions follow a strain or a field, and directions in which it slides are pinned. That can leave one cell's modulus a fifth too high. The moduli are Voigt's averages, an upper bound. Neighbours are counted within 1.32 times the cation's usual distance to its three nearest anions, and their means are over the cations. The mean bond length averages each kind of bond's median. The formation energy is from the elements' crystals and molecules, whose runs had their own cutoff and k-meshes, with no correction. The electrons' responses are plain r²SCAN's. The spectrum is of independent electrons on a finer mesh, with the empty bands raised by HSE06's shift. Tauc's line is fitted where α is 30,000 to 200,000 per cm, and no gap is given where it ends well below the cells' lowest transitions. The index is at 633 nm, from ε∞ in a finite field, with that spectrum's dispersion.", "check_against_measurements": {"summary": "Against measurements on dense films and bulk glasses of oxides and oxynitrides, this method's mean error, and its root-mean-square error in a change, were: density 1% low and 5% (45 cases); Young's modulus 18% low and 21% (29 cases); index 1% high and 3% (34 cases); dielectric constant κ 3% low and 37% (76 cases); Tauc gap 13% low and 23% (31 cases, and 1 with no value). Over amorphous materials of all sorts, they were 1% high and 2% for 50 bond lengths, and 1% high and 13% for 53 coordination numbers. No formation energy or thermal conductivity was compared.", "properties": {"density": {"bar": "met", "least_change_taken_as_resolved": "12%"}, "Young's modulus": {"bar": "missed, with an error in a change of 21% (23% among films), against a bar of 11% and 64% for predicting no change", "least_change_taken_as_resolved": "26%"}, "refractive index": {"bar": "missed, with an error in a change of 4.1% among films, against a bar of 3.5% and 19% for predicting no change", "least_change_taken_as_resolved": "7%"}, "dielectric constant κ": {"bar": "missed, with an error in a change of 37% (45% among films), against a bar of 15% and 90% for predicting no change", "least_change_taken_as_resolved": "57%"}, "Tauc gap": {"bar": "missed, with an error in a change of 23%, against a bar of 9% and 39% for predicting no change", "least_change_taken_as_resolved": "26%"}, "mean bond length": {"bar": "missed, with an error in a change of 2.7% among films, against a bar of 2% and 22% for predicting no change", "least_change_taken_as_resolved": "4%"}, "mean coordination number": {"bar": "missed, with an error in a change of 13% (15% among films), against a bar of 10% and 69% for predicting no change", "least_change_taken_as_resolved": "17%"}}}, "atoms_in_the_cell": {"Al": 12, "O": 64, "Si": 23}, "density_g_per_cm3": 2.475, "youngs_modulus_gpa": 84.464, "mean_coordination": 4.029, "mean_bond_length_angstrom": 1.675, "formation_energy_ev_per_atom": -3.003, "bulk_modulus_gpa": 53.624, "shear_modulus_gpa": 34.127, "failures": [], "structure_from_the_learned_potential": {"cubic_cell_side_angstrom": 11.026, "positions_angstrom": {"Al": [[4.758, 5.126, 9.083], [6.455, 7.465, 10.916], [10.901, 1.649, 0.124], [1.822, 0.01, 10.17], [3.047, 7.141, 7.073], [9.686, 4.06, 3.799], [1.449, 9.779, 6.704], [0.937, 8.455, 4.063], [10.339, 10.741, 8.742], [7.458, 2.574, 4.207], [0.785, 0.098, 3.933], [4.13, 1.892, 9.998]], "O": [[3.253, 6.742, 1.226], [6.299, 8.017, 6.911], [1.547, 9.876, 4.957], [1.728, 3.616, 4.961], [0.02, 3.426, 3.036], [10.669, 3.115, 7.251], [2.574, 1.489, 10.543], [4.155, 1.873, 8.257], [6.835, 7.347, 4.339], [8.977, 9.853, 9.274], [3.203, 9.928, 9.963], [4.787, 2.982, 3.832], [7.081, 0.953, 4.033], [2.074, 7.429, 3.384], [4.304, 1.195, 5.816], [8.971, 2.987, 5.103], [4.608, 3.637, 10.316], [6.578, 7.371, 1.62], [1.983, 7.255, 9.914], [8.215, 3.476, 2.796], [6.766, 5.505, 6.068], [8.396, 10.076, 5.345], [11.005, 1.096, 9.494], [10.462, 7.66, 9.383], [9.798, 9.038, 0.597], [4.62, 8.146, 3.126], [9.695, 5.588, 4.505], [3.786, 8.556, 6.352], [5.213, 4.282, 1.736], [5.832, 4.197, 8.153], [7.164, 3.512, 0.302], [9.499, 4.591, 0.722], [9.283, 1.92, 0.806], [10.686, 10.279, 6.995], [1.55, 8.157, 7.555], [2.418, 0.034, 7.329], [10.929, 7.782, 5.221], [5.588, 8.806, 10.204], [2.648, 3.669, 2.481], [10.413, 0.644, 4.769], [6.372, 3.001, 5.722], [8.038, 7.51, 10.271], [5.257, 0.54, 10.326], [0.185, 9.708, 2.896], [1.708, 1.416, 3.406], [2.497, 6.055, 5.852], [5.767, 5.77, 10.515], [10.731, 5.728, 6.965], [4.045, 5.627, 3.529], [10.913, 4.76, 9.426], [6.912, 9.569, 3.101], [4.944, 10.352, 7.844], [5.792, 10.071, 5.396], [8.686, 7.218, 6.322], [1.817, 4.28, 7.6], [8.193, 3.639, 7.463], [3.968, 3.862, 6.176], [1.284, 8.479, 0.974], [3.918, 6.331, 8.29], [0.642, 3.178, 0.33], [0.778, 9.77, 9.329], [8.975, 1.104, 6.937], [0.628, 0.014, 0.7], [0.783, 5.831, 0.696]], "Si": [[3.891, 0.647, 7.32], [1.506, 3.009, 3.445], [0.937, 8.151, 9.088], [0.137, 9.573, 1.246], [9.245, 2.691, 6.719], [6.252, 8.078, 2.999], [4.778, 10.118, 9.856], [10.05, 6.558, 5.737], [9.6, 10.97, 5.933], [4.118, 4.156, 2.885], [2.465, 4.492, 6.112], [1.836, 7.033, 0.491], [0.236, 4.502, 7.884], [7.055, 10.438, 4.45], [6.773, 4.168, 6.929], [4.731, 2.688, 5.424], [5.768, 4.295, 0.257], [11.005, 4.58, 0.035], [5.224, 9.189, 6.614], [7.153, 7.068, 5.893], [3.502, 7.013, 2.848], [9.242, 8.509, 10.13], [8.566, 3.312, 1.101]]}}, "structure_relaxed_by_dft": {"cubic_cell_side_angstrom": 11.018, "positions_angstrom": {"Al": [[4.748, 5.123, 9.08], [6.439, 7.457, 10.907], [10.897, 1.645, 0.127], [1.809, 0.021, 10.15], [3.041, 7.138, 7.06], [9.674, 4.058, 3.803], [1.442, 9.766, 6.689], [0.934, 8.449, 4.059], [10.335, 10.732, 8.726], [7.442, 2.583, 4.207], [0.788, 0.097, 3.916], [4.124, 1.896, 9.99]], "O": [[3.259, 6.733, 1.226], [6.3, 8.015, 6.916], [1.548, 9.871, 4.945], [1.738, 3.596, 4.968], [0.024, 3.444, 3.04], [10.673, 3.107, 7.238], [2.573, 1.489, 10.544], [4.134, 1.88, 8.251], [6.823, 7.339, 4.341], [8.975, 9.844, 9.26], [3.191, 9.928, 9.936], [4.808, 2.995, 3.834], [7.078, 0.961, 4.037], [2.066, 7.423, 3.374], [4.294, 1.201, 5.811], [8.958, 2.988, 5.103], [4.601, 3.639, 10.308], [6.567, 7.354, 1.618], [1.983, 7.242, 9.902], [8.209, 3.47, 2.795], [6.78, 5.495, 6.07], [8.39, 10.062, 5.332], [0.002, 1.085, 9.489], [10.454, 7.646, 9.372], [9.789, 9.011, 0.594], [4.614, 8.152, 3.125], [9.682, 5.585, 4.514], [3.785, 8.549, 6.342], [5.216, 4.295, 1.734], [5.826, 4.191, 8.159], [7.16, 3.508, 0.297], [9.491, 4.592, 0.73], [9.279, 1.917, 0.802], [10.681, 10.265, 6.984], [1.549, 8.15, 7.542], [2.403, 0.031, 7.322], [10.93, 7.781, 5.229], [5.574, 8.794, 10.185], [2.655, 3.68, 2.486], [10.41, 0.642, 4.755], [6.375, 2.995, 5.735], [8.021, 7.497, 10.256], [5.255, 0.543, 10.304], [0.181, 9.693, 2.889], [1.705, 1.418, 3.387], [2.482, 6.053, 5.842], [5.761, 5.77, 10.502], [10.724, 5.725, 6.974], [4.055, 5.633, 3.54], [10.903, 4.748, 9.426], [6.905, 9.562, 3.092], [4.93, 10.347, 7.842], [5.791, 10.07, 5.398], [8.684, 7.222, 6.327], [1.825, 4.274, 7.604], [8.194, 3.628, 7.477], [3.979, 3.877, 6.171], [1.291, 8.479, 0.958], [3.905, 6.319, 8.277], [0.642, 3.173, 0.346], [0.774, 9.758, 9.319], [8.975, 1.095, 6.933], [0.618, 0.012, 0.695], [0.779, 5.832, 0.705]], "Si": [[3.875, 0.652, 7.312], [1.508, 3.013, 3.443], [0.937, 8.14, 9.075], [0.134, 9.56, 1.239], [9.242, 2.686, 6.716], [6.246, 8.071, 2.998], [4.77, 10.112, 9.834], [10.047, 6.556, 5.744], [9.594, 10.957, 5.92], [4.127, 4.162, 2.887], [2.467, 4.488, 6.113], [1.839, 7.026, 0.489], [0.242, 4.494, 7.884], [7.049, 10.435, 4.441], [6.776, 4.164, 6.941], [4.736, 2.693, 5.427], [5.766, 4.297, 0.254], [10.998, 4.577, 0.043], [5.222, 9.183, 6.611], [7.151, 7.062, 5.895], [3.501, 7.011, 2.85], [9.229, 8.495, 10.116], [8.559, 3.309, 1.104]]}}, "run_times": ["melt and quench on the learned potential PET-MAD-S 1.6, 3 runs (99 atoms): 3,892 to 4,091 s each on 4 vCPUs (AMD EPYC, Intel Xeon).", "r²SCAN+rVV10 relaxation in VASP, 6 runs (96 to 99 atoms): 202 to 366 s each on 16 vCPUs (AMD EPYC, Intel Xeon).", "r²SCAN response to a field in VASP, 4 runs (96 to 99 atoms): 764 to 1,531 s each on 16 vCPUs (AMD EPYC, Intel Xeon).", "r²SCAN+rVV10 force constants in VASP, 4 runs (96 to 99 atoms): 385 to 668 s each on 16 vCPUs (AMD EPYC, Intel Xeon).", "r²SCAN+rVV10 elastic constants in VASP, 6 runs (96 to 99 atoms): 527 to 1,109 s each on 16 vCPUs (AMD EPYC, Intel Xeon).", "HSE06 levels in VASP, 4 runs (96 to 99 atoms): 106 to 147 s each on 16 vCPUs (AMD EPYC, Intel Xeon).", "r²SCAN optical spectrum in VASP, 4 runs (96 to 99 atoms): 313 to 593 s each on 16 vCPUs (AMD EPYC, Intel Xeon).", "r²SCAN response to a field in VASP (again, by damped steps, as the Born charges had missed their sum rule) (99 atoms): 1,891 s on 16 vCPUs (AMD EPYC).", "melt and quench on the learned potential PET-MAD-S 1.6 (with VASP's single points, to correct its pressure), 3 runs (96 atoms): 5,797 to 6,787 s each on 4 vCPUs (AMD EPYC)."]}